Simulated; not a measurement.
{"formula": "BaLa2Ge2S8", "space_group": "Cc", "property": "large polarons", "method": {"name": "r²SCAN+rVV10, by Fröhlich's model and Feynman's solution of it, from the band masses, the Born charges and the vibrations at Γ, with the response to a field in r²SCAN", "program": "dft", "known_error": "In our tests on six simple semiconductors and halides, the electrons' coupling lay within 20% of the value that follows from measurements in five (listed by Devreese, arXiv:cond-mat/0004497) and was half of it in CuCl (whose measured phonon we took from memory), and holes, edges of d or f bands and compounds of Pb, Bi or Po weren't tested."}, "notes": ["Masses are in electron masses, at the polar phonons' energy from each band edge, and α is the Fröhlich coupling. The model leaves out short-range forces, which can trap a carrier whatever its α.", "Here k is in the reciprocal vectors of the cell that is given.", "The remaining notes are on the crystal's structure and ground state.", "The gap in r²SCAN+rVV10 is typically 20 to 30% too narrow, by our tests."], "structure": {"cell": {"a": 15.631, "b": 9.332, "c": 10.44, "beta": 118.52}, "sites": [["Ba", "4a", 0, 0.0735, 0], ["La", "4a", 0.1746, 0.4432, 0.4849], ["La", "4a", 0.3308, 0.0963, 0.9884], ["Ge", "4a", 0.0888, 0.2669, 0.7224], ["Ge", "4a", 0.2599, 0.2366, 0.2578], ["S", "4a", 0.0034, 0.4057, 0.7897], ["S", "4a", 0.0091, 0.2712, 0.4793], ["S", "4a", 0.1091, 0.0548, 0.8222], ["S", "4a", 0.1165, 0.3358, 0.1798], ["S", "4a", 0.2393, 0.3506, 0.796], ["S", "4a", 0.2626, 0.0134, 0.19], ["S", "4a", 0.33, 0.2366, 0.5006], ["S", "4a", 0.3367, 0.3661, 0.1636]], "relaxed_in": "r²SCAN+rVV10", "starting_structure": "a guess, made by putting other elements into another crystal's structure, and relaxing or resizing it with learned potentials"}, "values": {"electron_frohlich_coupling": 2.7, "electron_polaron_binding_meV": 76, "electron_polaron_mass_m_e": 2.2, "hole_frohlich_coupling": null, "hole_polaron_binding_meV": null, "hole_polaron_mass_m_e": null, "mean_longitudinal_polar_phonon_meV": 27}, "ground_state": {"method": "r²SCAN+rVV10", "program": "dft", "energy_above_hull_meV_per_atom": 0, "magnetic_order": "none"}, "notes_on_the_results": {"notes": ["ε∞ is 5.24 and ε₀ is 11.7, and 1/ε∞ − 1/ε₀, as a mean over directions, is 0.105. The longitudinal polar modes that screen most lie between 15 and 52 meV. One mean stands for them only roughly.", "Electrons, at a point near k = (0.87, 0, −0.29): the conductivity mass is 1.2, and α uses ⟨√m⟩² = 1.2. Summed over the polar modes, α is 2.70, and with a mean phonon of 27 meV the length √(ħ/2mω) is 10.7 Å. The polaron is bound by 75.8 meV, and its mass is 2.2. With the band's anisotropy, the coupling adds to the polaron's mass, to first order, as α = 2.98 would in a round band. By direction and band, the masses run from about 0.63 to 2.1 or more, so one mass stands for them only roughly.", "Holes, at the zone-boundary point k = (0.5, 0.5, 0): the conductivity mass is 4.2, and α uses ⟨√m⟩² = 7.2. Summed over the polar modes, α is 6.49, and with a mean phonon of 27 meV the length √(ħ/2mω) is 4.4 Å. The polaron is bound by 202 meV, and its mass is 200. With the band's anisotropy, the coupling adds to the polaron's mass, to first order, as α = 11.55 would in a round band. By direction and band, the masses run from about 1.4 to 110 or more, so one mass stands for them only roughly. The polaron's binding and mass are unsure, since so strongly coupled a carrier may well trap itself and hop, which a large polaron's model doesn't describe. The conductivity mass and the polaron's mass are unsure, since they depend on how the band is interpolated and averaged between the calculated directions. None of these numbers for the holes counts as a value, since in some directions their band turns back short of the energy at which its mass is fitted, so that the fitted masses jump from one direction to the next, and since in r²SCAN+rVV10 another valley at a point near k = (0, 0.32, 0), or a flat stretch of the band, lies within 0.05 eV of their edge, and the model leaves that out.", "Each band within 0.12 eV of an edge is calculated out to 0.4 Å⁻¹ from it, and interpolated smoothly between the calculated directions. The conductivity mass is from the carriers' mean squared speed in those bands, by Boltzmann's weights. Their kT is set to two fifths of the phonons' energy, so that a parabolic band's current would be carried at that energy.", "For the coupling and the range of masses, a band is taken as a parabola in each direction, which understates α and the polaron's mass where it flattens further out. Where it doesn't reach the phonons' energy, the parabola is fitted where it comes nearest to that, and is rough. In the coupling, a split-off band counts by its Boltzmann factor at 300 K, or is left out if it's over 0.04 eV away and flat in some direction. A polaron's mass is the conductivity mass times the factor that Feynman's whole solution gives for the ellipsoid that best fits its band."]}, "run_times": {"this_property": ["r²SCAN+rVV10 finite-difference Γ-point phonons with their ground state (26 atoms, 24 k-points): 19 min on 16 vCPUs (Intel Xeon).", "r²SCAN DFPT permittivity and Born charges with their ground state (26 atoms, 24 k-points, further k-points of its own for the field's response): 90 s on 16 vCPUs (Intel Xeon).", "r²SCAN+rVV10 single point with band energies, 6 runs (26 atoms, 16 k-points): from 23 s (bands at 10 k-points) to 2.1 min (bands at 197 k-points) on 16 vCPUs (Intel Xeon), summing to 5.6 min.", "r²SCAN+rVV10 single point with band energies (26 atoms, 16 k-points, bands at 1 k-point): 38 s on 4 vCPUs (Intel Xeon).", "Together these used 7.0 vCPU-hours."]}}